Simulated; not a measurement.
{"formula": "CeScH2Br4", "space_group": "P-6m2", "property": "band gap", "method": {"name": "HSE06, without phonons or spin–orbit coupling", "program": "dft", "known_error": "We have no test on such magnets, and in our tests on 44 magnetic insulators of 3d metals HSE06 missed the measured gap by 0.7 eV on average."}, "notes": ["The remaining notes are on the crystal's structure and ground state.", "r²SCAN leaves the 4f electron of trivalent Ce at the Fermi level, which can make an insulator a metal. A partly filled 4f shell has several states in r²SCAN, and a calculation can end in one that is up to 0.1 eV per atom above the lowest.", "r²SCAN+rVV10 can choose the wrong magnetic order, or give one to a crystal that really has none."], "caution": "The crystal's structure or ground state is in some doubt; see the notes after the results.", "values": {"band_gap_eV": 3.23, "gap_type": "direct", "valence_top_at": "A", "conduction_bottom_at": "A", "least_direct_gap_eV": 3.23}, "structure": {"cell": {"a": 3.815, "c": 13.924}, "sites": [["Ce", "1a", 0, 0, 0], ["Sc", "1b", 0, 0, 0.5], ["H", "1c", "1/3", "2/3", 0], ["H", "1f", "2/3", "1/3", 0.5], ["Br", "2h", "1/3", "2/3", 0.3725], ["Br", "2i", "2/3", "1/3", 0.1454]], "relaxed_in": "r²SCAN+rVV10", "starting_structure": "a calculated one from the Open Quantum Materials Database"}, "ground_state": {"method": "r²SCAN+rVV10", "program": "dft", "energy_above_hull_meV_per_atom": null, "band_gap_eV": 0.7, "magnetic_order": "ferromagnetic", "kind_of_order_is_decided_in_this_method": false}, "notes_on_the_results": {"notes": ["Both edges belong to the majority spin.", "The conduction bands are as low at Γ, to within 0.01 eV.", "HSE06 was started in more than one way, since it can stay in whichever state of an open shell it begins with.", "The run that is given began from a filling of the orbitals that a search in PBEsol+U had found, with a U on the d or f orbitals in its semilocal first stage alone.", "It ends 1.1 meV per atom below the state that HSE06 reaches from r²SCAN+rVV10's moments alone, on the same structure.", "Its run allowed the orbitals less symmetry than the structure, which wasn't relaxed in that state.", "If they have broken that symmetry, a distortion would probably widen the gap, and an edge may lie at only some of the k-points that the structure makes equivalent.", "HSE06's band edges weren't sought beyond its k-mesh and the semilocal bands' valleys, so the gap may be narrower.", "Started from the r²SCAN+rVV10 ground state's orbitals, HSE06 ends 1.1 meV per atom higher, with a gap of about 3.3 eV. So it favours another filling than the one in which the structure was relaxed.", "The remaining notes are on the crystal's structure and ground state.", "The magnetic order is undecided, since the states that were compared may fill their orbitals differently.", "An order of the f orbitals strains the crystal by up to 0.3%, which is averaged out in the structure that is given.", "The f electrons can settle in several states here, and a plain start needn't reach the lowest. So after a first relaxation and search of the magnetic orders, the DFT code searched for it, on coarse settings and with no symmetry imposed. The r²SCAN+rVV10 structure and order were then found again, starting from that search's orbitals, which may have less symmetry than the structure that is given. A lower state may still exist, as in a larger cell. The crystal isn't compared with competing phases, since their orbitals weren't searched in that way."]}, "run_times": {"this_property": ["HSE06 single point with band energies, 5 runs (8 atoms, 60 k-points, spin-polarised): from 9.9 min (bands at 1 k-point) to 18 min (bands at 6 k-points) on 16 vCPUs (Intel Xeon), summing to 70 min.", "PBEsol+U single point (8 atoms, 16 k-points, spin-polarised): 21 s on 4 vCPUs (Intel Xeon).", "PBEsol+U single point (8 atoms, 16 k-points, spin-polarised): 7 s on 16 vCPUs (Intel Xeon).", "PBEsol+U search for the lowest filling of the orbitals (8 atoms, 16 k-points, spin-polarised, light settings): 44 s on 4 vCPUs (Intel Xeon).", "Together these used 19 vCPU-hours."]}}